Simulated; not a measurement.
{"formula": "Nb6VSn", "space_group": "Cmmm", "property": "orbital make-up of the electronic states", "method": {"name": "r²SCAN, with Löwdin's projections of the states", "program": "our DFT code", "known_error": "In our tests on 61 crystals, our DFT code and VASP agreed within 0.05 eV on a centre and 1 point on a share nine times in ten, but another choice of orbitals often changes a share by 10 to 60% of itself, and typically moves a centre by 0.1 eV, or by 0.3 for an early metal's d and 0.7 for a metal's p."}, "notes": ["Our DFT code projects the states on free atoms' orbitals, made orthogonal by Löwdin's method, and our own script averages over energy, so counts and shares are approximate.", "A shell's centre is the mean energy of the middle 80% of its filled states, over all its element's atoms, and its marks are the means around their 10% and 90% points. Its count includes its share of the bonds, so a formally empty shell has one too.", "Energies are from the Fermi level, and states are counted down to −17 eV. A shell may have gaps between its marks, so its centre is a mean and needn't be a level. Weight in a distant band can pull a mark far out, and the centre too.", "Densities of states are of both spins, and are converged to about 5%, except beside narrow peaks and in dips. Those at the Fermi level are averaged over about 0.1 eV, so beside a steep edge they take in its tail.", "The rest of the states lies in shells that aren't named, such as most elements' outer s, or in no orbital, as between the atoms. Most metals' empty p shells aren't projected on, so their neighbours' counts and shares take in part of that weight.", "These states are calculated without spin–orbit coupling, which would split Sn 5p."], "structure": {"cell": {"a": 6.759, "b": 9.277, "c": 4.548}, "sites": [["Nb", "4e", 0.25, 0.25, 0], ["Nb", "4h", 0.2171, 0, 0.5], ["Nb", "4j", 0, 0.2602, 0.5], ["V", "2a", 0, 0, 0], ["Sn", "2b", 0.5, 0, 0]], "relaxed_in": "r²SCAN", "starting_structure": "a calculated one from the Alexandria database"}, "values": {"filled_shells": {"Nb 4d": {"electrons_per_atom": 4.3, "centre_eV": -1.8, "lower_mark_eV": -3.6, "upper_mark_eV": -0.4}, "V 3d": {"electrons_per_atom": 3.9, "centre_eV": -1.05, "lower_mark_eV": -2.8, "upper_mark_eV": -0.2}, "Sn 5s": {"electrons_per_atom": 1.2, "centre_eV": -8.45, "lower_mark_eV": -9.0, "upper_mark_eV": -5.0}, "Sn 5p": {"electrons_per_atom": 2.9, "centre_eV": -3.3, "lower_mark_eV": -4.8, "upper_mark_eV": -0.9}}, "states_at_the_fermi_level_per_eV_per_atom": 0.84, "mean_states_per_eV_per_atom_in_ranges_from_the_fermi_level": {"−1.5 to 0 eV": 1.35, "−0.3 to 0 eV": 1.2, "0 to 0.3 eV": 0.82, "0 to 1.5 eV": 0.63}, "shares_at_the_fermi_level_percent": {"Nb 4d": 67, "V 3d": 17, "Sn 5p": 3, "Sn 5s": 1, "the rest": 13}, "states_at_the_fermi_level_per_eV_per_atom_of_its_element": {"Nb 4d": 0.75, "V 3d": 1.17, "Sn 5s": 0.042, "Sn 5p": 0.19}}, "ground_state": {"method": "r²SCAN", "program": "our DFT code", "energy_above_hull_meV_per_atom": 62, "magnetic_order": "none"}, "notes_on_the_results": {"notes": ["Within 1.5 eV of the Fermi level the density of states, per eV and atom and averaged over about 0.1 eV, is highest (1.72) at −1.20 eV. Within 1.5 eV of the Fermi level it is lowest (0.45) at +0.55 eV."]}, "run_times": {"this_property": ["Our DFT code, r²SCAN single point with density of states (8 atoms, 392 k-points, 2,160-point k-mesh for the density of states): 25 s on 16 vCPUs (Intel Xeon)."]}}